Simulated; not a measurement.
{"formula": "La8CoSn2", "space_group": "C2/m", "property": "a calculation that gave no result", "of": {"calculation": "the spins' linear response", "settings": {"transition": "Néel", "functional": "r2SCAN"}}, "method": {"name": "the spins' linear response, for the crystal as relaxed in r²SCAN", "program": "dft"}, "notes": ["The remaining notes are on the crystal's structure and ground state.", "r²SCAN puts the magnetic metals Cr, Fe and Co too low in energy beside many of their compounds, so one that has been made can seem unstable, most of all where that element is among its competing phases."], "caution": "The crystal's structure or ground state is in some doubt; see the notes after the results.", "structure": {"cell": {"a": 18.872, "b": 5.618, "c": 6.808, "beta": 109.07}, "sites": [["La", "4i", 0.0839, 0, 0.7839], ["La", "4i", 0.145, 0, 0.3548], ["La", "4i", 0.2791, 0, 0.8205], ["La", "4i", 0.4975, 0, 0.7812], ["Co", "2a", 0, 0, 0], ["Sn", "4i", 0.3322, 0, 0.3517]], "relaxed_in": "r²SCAN", "starting_structure": "a calculated one from the Alexandria database"}, "ground_state": {"method": "r²SCAN", "program": "dft", "energy_above_hull_meV_per_atom": 42, "magnetic_order": "antiferromagnetic"}, "notes_on_the_results": {"notes": ["The calculation in r²SCAN gave no ordering temperature. The response couldn't be completed, as happens where a moment dies on the finer mesh or the state is unstable, so there are no values.", "The remaining notes are on the crystal's structure and ground state.", "DFT often gives a metal weak moments that the real one lacks, so this one's may not be real."]}, "run_times": {"this_calculation": ["r²SCAN single point (22 atoms, 25 k-points, spin-polarised, light settings): 20 s on 16 vCPUs (AMD EPYC).", "r²SCAN single point with exchange couplings, stopped by an error (22 atoms, 144 k-points, spin-polarised): 3.3 min on 32 vCPUs (AMD EPYC).", "Together these used 1.8 vCPU-hours."]}}